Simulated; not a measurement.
{"material": "amorphous SiO₂/largely crystalline HfO₂ with an oxide layer of 50% Ra and 50% Yb", "family": "dipole layers between amorphous silica and largely crystalline hafnia", "design": {"dopant": "Yb", "codopant": "Ra", "share": 50}, "added_cations_1e14_per_cm2": {"Ra": 3.63, "Yb": 3.63}, "method": "Learned potentials made this structure. NEP89 quenched the two films, and PET-MAD relaxed them, and then, with every mass set to 25 u, melted the middle of the stack at 5000 K, held it at 3200 K for 4.5 ps, cooled it to 1400 K in 9 ps and then to 100 K, and relaxed it. r²SCAN in VASP at 420 eV (PAW, Γ point, dipole correction) then relaxed it for up to 12 steps, towards 0.12 eV/Å. Atoms tagged 0 stayed where the potentials put them, and those tagged 2 moved as one body. A threshold shift is the vacuum step of a blank, which is the same stack with a layer of HfO₂, less this stack's. The learned potential is poor for open 4f shells, so it melted Lu in place of Yb, and only the DFT relaxation tells the two apart. There Yb is trivalent, with its 4f electrons held in the core, so their levels are left out of the gap. Our DFT code has no PAW file of Eu, Gd or Yb with 4f in the core, so VASP calculated these cells. The undoped ones are our DFT code's.", "check_against_measurements": "This method missed its check: for six elements, differences between mean shifts were 0.32 V off, where 0.25 was allowed and predicting no change gives 0.44. That supports a large change's direction, and not its size. The other quantities are unchecked. No measured shift was compared for Ra. No measured shift was compared for Yb.", "limits": "There is no silicon channel, gate metal or fixed charge, and the layer was put at the interface by hand. The potentials have no explicit long-range electrostatics. PET-MAD's energies favour large dipoles more than r²SCAN's do, so it probably exaggerates differences between layers. The slab's free faces can set its gap. The melt's height is fixed by an assumed volume for each oxide, which the added thickness mostly repeats.", "note": "This is one small glass. Its step scatters from glass to glass by 0.6 to 1.2 V, depending on the layer, so only the mean of many is a prediction. A state's shares are of its weight inside VASP's PAW spheres, and another division would give other shares.", "zero_of_the_shifts": "The blank only adds HfO₂ to HfO₂, which should shift nothing, yet its vacuum step lies 0.26 ± 0.05 V from that of the stack with no layer, for an unknown cause. So the zero of these shifts is unsure by about that much, and those from the blank were mostly more negative than the measured ones.", "threshold_shift_of_all_cells_V": {"mean": -0.791, "standard_error": 0.085, "cells": 128, "mean_from_the_stack_with_no_layer": -0.526}, "r2SCAN": {"vacuum_step_hafnia_less_silica_eV": 0.699, "slab_gap_eV": 3.423, "highest_filled_state_shares": {"O": 0.95, "Si": 0.0, "Hf": 0.05, "Yb": 0.0, "Ra": 0.0}, "lowest_empty_state_shares": {"O": 0.46, "Si": 0.26, "Hf": 0.0, "Yb": 0.23, "Ra": 0.05}, "threshold_shift_V": -1.667, "largest_force_left_eV_per_angstrom": 0.079, "dopants": {"Ra": {"effective_coordination_number": 5.23, "oxygen_bond_angstrom": 2.76, "share_of_its_oxygens_on_Si": 0.43, "share_of_its_oxygens_on_Hf": 0.62}, "Yb": {"effective_coordination_number": 4.47, "oxygen_bond_angstrom": 2.146, "share_of_its_oxygens_on_Si": 0.69, "share_of_its_oxygens_on_Hf": 0.23}}, "Si_O_Si_bridges": 41, "oxygens_on_one_Si": 14, "O_O_bonds": 0}, "structure_from_the_learned_potentials": {"cell_angstrom": [10.5, 10.5, 30.0], "elements": "O O O Si O O Si O O Si Si Si O O Si Si O Si O Si O Si Si Si O O Si O Si O O O Si Si O O Si O O Si O O Si O O O O O O O O O O Si O Si Si O O Si O O O O O O O O Si O O O O Hf Hf O O O O O O O O Hf Hf O O Hf O O O Hf O O O O Hf Hf O O O O Hf O Hf O O O Hf O Hf Hf O O O O O Hf Hf Hf O O O Hf Hf O O Hf O Hf O O O Hf O Hf O O O O Hf O Hf O Yb O O Yb O O O Ra O Yb O Ra O Yb Ra Ra O O", "tags": "011011110011110001000010000011011101011110111101000011001110011110001010212112212221211212111111112222111222212212111221122122111222221121122211111111111111111111", "positions_angstrom": [[9.99, 1.163, 5.516], [6.018, 3.368, 12.474], [2.652, 8.502, 10.246], [6.334, 0.602, 7.305], [10.137, 8.361, 9.499], [4.98, 7.786, 11.062], [6.371, 2.729, 11.062], [0.567, 9.091, 11.712], [8.33, 4.993, 8.008], [7.31, 4.896, 9.272], [0.917, 1.846, 9.26], [4.219, 8.721, 9.915], [6.842, 1.112, 11.208], [2.581, 1.83, 9.494], [10.016, 8.405, 7.896], [2.273, 7.023, 7.126], [2.165, 5.665, 6.227], [6.613, 7.441, 10.993], [5.89, 4.426, 8.592], [10.462, 2.546, 6.305], [2.137, 4.033, 8.297], [7.879, 7.685, 6.082], [2.62, 5.342, 12.179], [8.198, 4.75, 6.391], [9.816, 9.944, 7.395], [5.176, 10.099, 6.753], [4.969, 8.501, 6.975], [7.59, 0.715, 6.287], [5.838, 0.626, 15.862], [7.136, 6.381, 9.905], [8.616, 7.689, 7.52], [1.446, 4.239, 12.376], [0.196, 4.154, 11.246], [10.395, 9.717, 10.349], [2.608, 6.528, 8.65], [7.499, 3.624, 10.279], [9.007, 10.452, 6.07], [1.992, 6.88, 12.261], [3.215, 5.078, 10.674], [7.463, 10.465, 10.231], [3.668, 1.464, 12.084], [3.49, 7.952, 6.531], [1.248, 7.537, 16.416], [7.012, 6.861, 12.423], [9.033, 0.034, 10.569], [10.121, 9.368, 20.887], [8.546, 9.016, 5.318], [9.418, 4.667, 11.972], [6.987, 0.029, 8.67], [0.841, 7.789, 7.175], [8.214, 6.169, 5.548], [1.482, 3.083, 5.944], [7.108, 8.987, 10.829], [2.106, 8.468, 11.803], [6.249, 7.796, 6.237], [5.566, 3.624, 7.193], [2.172, 5.201, 9.428], [4.27, 0.082, 16.212], [0.798, 0.248, 9.547], [2.477, 4.132, 6.712], [10.492, 2.224, 7.887], [5.028, 2.47, 10.138], [4.435, 10.336, 10.242], [3.76, 5.089, 13.289], [0.908, 8.807, 17.42], [5.664, 2.043, 7.505], [4.088, 3.887, 6.564], [4.992, 8.235, 8.564], [3.826, 1.436, 10.454], [6.736, 4.058, 6.144], [0.694, 5.252, 10.086], [9.41, 3.754, 5.961], [3.553, 0.468, 22.668], [8.994, 0.548, 20.532], [2.141, 5.725, 23.153], [2.566, 7.471, 19.082], [7.934, 5.829, 20.972], [8.762, 2.226, 24.632], [8.764, 9.222, 24.633], [0.047, 7.597, 15.326], [1.026, 0.476, 22.867], [6.277, 3.977, 22.868], [0.704, 9.226, 24.679], [8.641, 3.942, 20.485], [10.058, 0.475, 24.26], [2.331, 5.732, 21.046], [5.378, 7.869, 18.164], [2.142, 9.225, 23.153], [10.05, 2.353, 20.49], [8.763, 5.727, 24.635], [1.58, 2.085, 17.312], [1.18, 2.054, 19.297], [7.567, 2.156, 20.974], [7.685, 0.491, 18.93], [0.065, 7.338, 19.678], [4.97, 2.176, 20.749], [3.857, 7.277, 20.543], [6.282, 2.092, 19.083], [8.805, 7.47, 22.675], [3.512, 9.223, 24.626], [8.806, 0.47, 22.676], [0.703, 2.226, 24.68], [1.13, 9.149, 19.46], [2.425, 9.26, 21.04], [1.188, 5.756, 19.235], [6.278, 0.478, 22.867], [3.552, 3.972, 22.669], [1.024, 3.975, 22.865], [4.805, 7.475, 24.254], [1.141, 6.081, 17.224], [7.393, 9.226, 23.16], [2.14, 2.226, 23.152], [7.555, 9.292, 21.006], [5.951, 2.225, 24.681], [4.744, 5.537, 20.082], [9.962, 4.758, 19.252], [2.149, 3.944, 19.186], [4.805, 0.474, 24.253], [10.058, 3.974, 24.259], [3.507, 1.681, 17.221], [2.393, 2.105, 20.991], [1.027, 7.474, 22.866], [6.278, 7.477, 22.869], [3.745, 3.834, 20.509], [4.805, 3.975, 24.254], [5.952, 5.725, 24.682], [7.358, 3.792, 18.91], [6.371, 9.254, 19.176], [6.716, 9.802, 16.214], [7.392, 2.226, 23.159], [3.51, 2.223, 24.623], [3.512, 5.726, 24.624], [0.705, 5.724, 24.679], [10.057, 7.474, 24.258], [5.09, 0.364, 18.866], [8.849, 7.695, 20.602], [3.554, 7.471, 22.668], [6.204, 1.869, 16.832], [10.436, 0.378, 18.955], [8.802, 3.974, 22.676], [7.392, 5.726, 23.161], [5.952, 9.227, 24.68], [3.855, 0.362, 20.579], [2.52, 0.42, 19.028], [4.361, 2.809, 13.624], [4.951, 9.033, 20.647], [2.802, 7.6, 15.92], [4.92, 10.091, 12.767], [5.766, 6.293, 15.655], [8.061, 8.085, 18.77], [5.256, 8.526, 14.062], [9.584, 6.917, 13.072], [5.647, 1.023, 14.262], [5.369, 6.528, 13.68], [0.277, 2.71, 10.476], [9.364, 10.276, 16.615], [3.711, 2.865, 15.629], [4.769, 8.427, 16.19], [3.766, 5.139, 16.937], [7.834, 5.907, 17.411], [4.419, 3.012, 18.492], [2.993, 9.322, 12.761]]}, "structure_after_r2SCAN": {"cell_angstrom": [10.5, 10.5, 30.0], "elements": "O O O Si O O Si O O Si Si Si O O Si Si O Si O Si O Si Si Si O O Si O Si O O O Si Si O O Si O O Si O O Si O O O O O O O O O O Si O Si Si O O Si O O O O O O O O Si O O O O Hf Hf O O O O O O O O Hf Hf O O Hf O O O Hf O O O O Hf Hf O O O O Hf O Hf O O O Hf O Hf Hf O O O O O Hf Hf Hf O O O Hf Hf O O Hf O Hf O O O Hf O Hf O O O O Hf O Hf O Yb O O Yb O O O Ra O Yb O Ra O Yb Ra Ra O O", "tags": "011011110011110001000010000011011101011110111101000011001110011110001010212112212221211212111111112222111222212212111221122122111222221121122211111111111111111111", "positions_angstrom": [[9.99, 1.163, 5.516], [5.952, 3.315, 12.513], [2.664, 8.495, 10.244], [6.334, 0.602, 7.305], [10.123, 8.364, 9.488], [5.01, 7.786, 11.063], [6.347, 2.719, 11.095], [0.522, 9.063, 11.694], [8.33, 4.993, 8.008], [7.31, 4.896, 9.272], [0.951, 1.814, 9.239], [4.234, 8.714, 9.931], [6.836, 1.102, 11.216], [2.616, 1.783, 9.406], [10.016, 8.405, 7.896], [2.273, 7.023, 7.126], [2.165, 5.665, 6.227], [6.646, 7.446, 11.029], [5.89, 4.426, 8.592], [10.462, 2.546, 6.305], [2.137, 4.033, 8.297], [7.879, 7.685, 6.082], [2.609, 5.349, 12.186], [8.198, 4.75, 6.391], [9.816, 9.944, 7.395], [5.176, 10.099, 6.753], [4.969, 8.501, 6.975], [7.59, 0.715, 6.287], [5.367, 0.574, 15.94], [7.128, 6.371, 9.923], [8.616, 7.689, 7.52], [1.401, 4.286, 12.38], [0.183, 4.109, 11.231], [10.384, 9.717, 10.344], [2.608, 6.528, 8.65], [7.457, 3.61, 10.268], [9.007, 10.452, 6.07], [2.01, 6.893, 12.252], [3.196, 5.07, 10.674], [7.464, 10.467, 10.237], [3.592, 1.488, 12.045], [3.49, 7.952, 6.531], [0.755, 7.575, 16.427], [7.057, 6.923, 12.472], [9.041, 0.071, 10.541], [9.556, 9.379, 20.819], [8.546, 9.016, 5.318], [9.348, 4.508, 11.911], [6.987, 0.029, 8.67], [0.841, 7.789, 7.175], [8.214, 6.169, 5.548], [1.482, 3.083, 5.944], [7.152, 8.97, 10.783], [2.074, 8.478, 11.79], [6.249, 7.796, 6.237], [5.566, 3.624, 7.193], [2.156, 5.201, 9.433], [3.783, 0.052, 16.15], [0.814, 0.217, 9.525], [2.477, 4.132, 6.712], [10.492, 2.224, 7.887], [5.032, 2.451, 10.13], [4.442, 10.329, 10.244], [3.741, 5.069, 13.284], [0.452, 8.86, 17.407], [5.664, 2.043, 7.505], [4.088, 3.887, 6.564], [4.992, 8.235, 8.564], [3.821, 1.43, 10.441], [6.736, 4.058, 6.144], [0.67, 5.229, 10.073], [9.41, 3.754, 5.961], [3.007, 0.496, 22.586], [8.468, 0.579, 20.463], [1.595, 5.752, 23.071], [2.012, 7.488, 19.053], [7.402, 5.849, 20.91], [8.216, 2.254, 24.551], [8.218, 9.25, 24.552], [-0.52, 7.636, 15.397], [0.48, 0.503, 22.786], [5.731, 4.004, 22.786], [0.158, 9.254, 24.598], [8.094, 3.97, 20.41], [9.511, 0.502, 24.178], [1.779, 5.774, 20.996], [4.726, 7.901, 18.175], [1.596, 9.252, 23.071], [9.501, 2.389, 20.38], [8.216, 5.754, 24.553], [1.1, 2.106, 17.246], [0.662, 2.078, 19.222], [7.029, 2.187, 20.914], [7.168, 0.514, 18.894], [-0.489, 7.36, 19.615], [4.431, 2.203, 20.702], [3.332, 7.314, 20.468], [5.772, 2.119, 19.051], [8.259, 7.497, 22.594], [2.966, 9.25, 24.544], [8.259, 0.498, 22.595], [0.157, 2.253, 24.599], [0.592, 9.159, 19.43], [1.891, 9.295, 20.98], [0.663, 5.787, 19.21], [5.732, 0.505, 22.786], [3.006, 4.0, 22.588], [0.478, 4.002, 22.783], [4.259, 7.502, 24.173], [0.623, 6.113, 17.207], [6.847, 9.254, 23.079], [1.594, 2.254, 23.07], [7.001, 9.303, 20.934], [5.405, 2.253, 24.599], [4.166, 5.543, 20.042], [9.437, 4.795, 19.216], [1.612, 3.981, 19.127], [4.259, 0.502, 24.171], [9.511, 4.002, 24.177], [3.01, 1.664, 17.18], [1.845, 2.139, 20.926], [0.481, 7.502, 22.785], [5.732, 7.504, 22.788], [3.194, 3.841, 20.445], [4.259, 4.002, 24.172], [5.406, 5.752, 24.6], [6.863, 3.794, 18.821], [5.835, 9.266, 19.09], [6.185, 9.732, 16.343], [6.846, 2.254, 23.078], [2.964, 2.251, 24.541], [2.966, 5.754, 24.543], [0.159, 5.751, 24.598], [9.511, 7.502, 24.177], [4.574, 0.397, 18.821], [8.293, 7.718, 20.525], [3.008, 7.498, 22.586], [5.72, 1.842, 16.858], [9.941, 0.397, 18.944], [8.256, 4.001, 22.595], [6.846, 5.753, 23.08], [5.406, 9.255, 24.599], [3.337, 0.384, 20.52], [2.019, 0.466, 18.978], [4.206, 2.788, 13.679], [4.413, 9.068, 20.584], [2.288, 7.617, 15.847], [4.814, 10.071, 12.809], [5.463, 6.316, 15.698], [7.507, 8.099, 18.698], [5.019, 8.457, 14.026], [9.687, 6.8, 13.041], [5.368, 0.978, 14.316], [5.36, 6.484, 13.713], [0.366, 2.672, 10.472], [8.852, 10.267, 16.637], [3.335, 2.818, 15.566], [4.314, 8.36, 16.154], [3.36, 5.191, 17.001], [7.717, 5.903, 17.29], [3.869, 2.995, 18.451], [2.878, 9.41, 12.739]]}, "run_times": ["melt and quench of 2 cells with the learned potential PET-MAD, 64 runs (162 atoms): 2,057 to 6,083 s each on 4 vCPUs (AMD EPYC, Intel Xeon).", "r²SCAN relaxation in VASP, 128 runs (162 atoms): 1,213 to 7,098 s each on 16 vCPUs (AMD EPYC, Intel Xeon).", "HSE06 single point in VASP, 4 runs (162 atoms): 1,849 to 2,240 s each on 16 vCPUs (AMD EPYC, Intel Xeon)."]}